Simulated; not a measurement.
{"material": "amorphous SiO₂/largely crystalline HfO₂ with an oxide layer of 75% Ag and 25% Mg", "family": "dipole layers between amorphous silica and largely crystalline hafnia", "design": {"dopant": "Mg", "codopant": "Ag", "share": 75}, "added_cations_1e14_per_cm2": {"Ag": 5.44, "Mg": 1.81}, "method": "Learned potentials made this structure. NEP89 quenched the two films, and PET-MAD relaxed them, and then, with every mass set to 25 u, melted the middle of the stack at 5000 K, held it at 3200 K for 4.5 ps, cooled it to 1400 K in 9 ps and then to 100 K, and relaxed it. r²SCAN at 500 eV (PAW, Γ point, dipole correction) then relaxed it for up to 12 steps, towards 0.12 eV/Å. Atoms tagged 0 stayed where the potentials put them, and those tagged 2 moved as one body. The undoped stacks' and crystalline oxides' values were calculated beforehand in the DFT code, with the same PAW files. A threshold shift is the vacuum step of a blank, which is the same stack with a layer of HfO₂, less this stack's.", "check_against_measurements": "This method missed its check: for six elements, differences between mean shifts were 0.32 V off, where 0.25 was allowed and predicting no change gives 0.44. That supports a large change's direction, and not its size. The other quantities are unchecked. No measured shift was compared for Ag.", "limits": "There is no silicon channel, gate metal or fixed charge, and the layer was put at the interface by hand. The potentials have no explicit long-range electrostatics. PET-MAD's energies favour large dipoles more than r²SCAN's do, so it probably exaggerates differences between layers. The slab's free faces can set its gap. The melt's height is fixed by an assumed volume for each oxide, which the added thickness mostly repeats.", "note": "This is one small glass. Its step scatters from glass to glass by 0.6 to 1.2 V, depending on the layer, so only the mean of many is a prediction. A state's shares are as the DFT code divides it among the atoms, and another division would give other shares.", "zero_of_the_shifts": "The blank only adds HfO₂ to HfO₂, which should shift nothing, yet its vacuum step lies 0.26 ± 0.05 V from that of the stack with no layer, for an unknown cause. So the zero of these shifts is unsure by about that much, and those from the blank were mostly more negative than the measured ones.", "threshold_shift_of_all_cells_V": {"mean": -0.831, "standard_error": 0.078, "cells": 123, "mean_from_the_stack_with_no_layer": -0.569}, "r2SCAN": {"vacuum_step_hafnia_less_silica_eV": -1.837, "slab_gap_eV": 3.037, "highest_filled_state_shares": {"Si": 0.02, "O": 0.34, "Hf": 0.0, "Mg": 0.0, "Ag": 0.64}, "lowest_empty_state_shares": {"Si": 0.04, "O": 0.43, "Hf": 0.04, "Mg": 0.05, "Ag": 0.43}, "threshold_shift_V": -0.468, "largest_force_left_eV_per_angstrom": 0.033, "dopants": {"Ag": {"effective_coordination_number": 3.4, "oxygen_bond_angstrom": 2.274, "share_of_its_oxygens_on_Si": 0.68, "share_of_its_oxygens_on_Hf": 0.47}, "Mg": {"effective_coordination_number": 3.94, "oxygen_bond_angstrom": 2.004, "share_of_its_oxygens_on_Si": 0.5, "share_of_its_oxygens_on_Hf": 0.62}}, "Si_O_Si_bridges": 42, "oxygens_on_one_Si": 12, "O_O_bonds": 0}, "structure_from_the_learned_potentials": {"cell_angstrom": [10.5, 10.5, 28.0], "elements": "Si O Si Si Si O O Si O O Si O O O O O Si O Si O O O O Si O Si Si O O O O Si O O O Si Si Si O O O Si Si Si Si O Si O O O O O O Si O O Si O O O O O O O O O Si O O Si O O Hf Hf O O O O Hf O Hf O O O O O O O Hf O O O O Hf Hf O O O Hf Hf O O Hf Hf O O O Hf O O O O O O O Hf Hf O Hf O O O O O O O O Hf O Hf O Hf Hf O O Hf O Hf O Hf O Hf Hf O O Mg Mg Ag O O Ag O Ag Ag Ag O Ag", "tags": "0001010000011000011101010110001101000011101101101010110000110100111010112122212111221112112122221221222122112211222122111122111212112112212211111111111111111", "positions_angstrom": [[4.517, 4.554, 6.029], [3.075, 4.313, 6.722], [4.161, 9.939, 6.046], [9.012, 8.075, 15.568], [8.043, 7.101, 6.112], [4.338, 0.698, 10.038], [4.951, 3.144, 5.372], [3.866, 0.668, 8.527], [1.1, 3.578, 8.389], [8.564, 9.489, 8.477], [5.426, 1.963, 6.389], [8.233, 10.409, 11.013], [0.306, 2.469, 12.215], [9.339, 2.092, 8.117], [1.422, 2.11, 6.282], [8.844, 5.83, 5.515], [1.598, 0.598, 6.862], [9.221, 6.899, 14.499], [0.943, 8.981, 11.428], [10.433, 1.125, 14.405], [9.036, 8.365, 6.174], [4.692, 5.267, 14.062], [6.899, 2.22, 6.955], [8.938, 5.262, 14.423], [2.257, 0.732, 8.341], [6.341, 7.044, 10.729], [8.665, 9.163, 10.082], [7.51, 6.721, 7.609], [4.508, 1.939, 7.743], [8.569, 0.456, 6.22], [2.434, 8.908, 10.734], [1.767, 6.269, 12.585], [5.689, 4.797, 7.136], [4.681, 5.405, 16.945], [2.621, 10.382, 5.826], [6.006, 6.187, 7.908], [9.541, 4.578, 6.23], [8.461, 1.982, 6.736], [5.105, 8.125, 10.828], [5.916, 6.064, 9.505], [7.714, 7.857, 10.432], [9.264, 9.726, 7.01], [6.045, 6.017, 13.657], [4.768, 8.794, 14.251], [1.624, 3.633, 6.836], [10.246, 8.862, 10.365], [0.91, 1.286, 13.137], [5.227, 0.574, 5.574], [7.818, 9.189, 15.482], [0.638, 4.596, 5.971], [5.881, 7.596, 14.112], [5.017, 7.252, 7.187], [2.428, 1.658, 13.588], [3.632, 8.081, 11.483], [9.304, 4.631, 7.864], [4.519, 5.859, 5.038], [5.155, 7.275, 5.561], [0.322, 10.137, 7.055], [6.432, 6.128, 12.067], [3.75, 8.762, 12.957], [6.736, 7.377, 5.177], [2.014, 6.08, 14.144], [4.384, 8.617, 5.139], [4.37, 9.854, 7.685], [1.101, 4.995, 11.821], [9.75, 3.774, 10.324], [10.354, 3.966, 11.84], [8.979, 3.137, 5.714], [3.126, 6.559, 11.695], [10.008, 3.449, 8.749], [7.286, 5.258, 14.453], [9.358, 4.595, 12.989], [3.665, 2.884, 21.442], [1.846, 6.386, 18.787], [8.908, 1.473, 20.957], [3.667, 1.512, 22.916], [1.918, 4.002, 21.14], [3.807, 8.369, 15.517], [0.166, 2.887, 21.437], [10.312, 9.068, 15.663], [7.083, 9.15, 17.652], [0.131, 7.807, 19.258], [5.413, 1.473, 20.956], [3.663, 6.771, 22.887], [1.921, 2.559, 17.296], [1.928, 7.772, 17.357], [5.464, 10.376, 17.147], [1.92, 9.258, 21.128], [5.307, 6.344, 18.732], [8.964, 10.205, 17.511], [7.165, 4.332, 22.961], [10.425, 5.308, 18.615], [3.662, 4.329, 22.962], [0.168, 8.142, 21.408], [5.413, 5.48, 22.526], [8.914, 3.999, 21.145], [0.853, 7.653, 12.386], [3.671, 9.568, 22.946], [8.918, 0.217, 22.534], [0.357, 9.165, 17.732], [5.413, 4.0, 21.15], [0.167, 4.332, 22.955], [7.168, 8.138, 21.412], [3.577, 3.848, 17.661], [0.164, 6.772, 22.88], [5.411, 6.727, 20.934], [3.691, 2.609, 19.31], [8.749, 6.436, 18.885], [5.422, 9.256, 21.131], [1.917, 6.731, 20.93], [3.751, 0.093, 19.014], [7.205, 2.549, 19.262], [7.162, 1.514, 22.918], [0.169, 9.569, 22.946], [0.167, 1.513, 22.907], [8.901, 1.312, 18.902], [3.669, 8.139, 21.41], [7.162, 6.772, 22.889], [5.466, 1.334, 18.8], [3.624, 7.811, 19.235], [9.601, 4.559, 15.727], [1.975, 10.284, 17.282], [8.909, 6.728, 20.931], [7.172, 9.569, 22.952], [9.366, 2.158, 17.041], [7.105, 0.086, 19.06], [0.257, 0.127, 19.148], [1.917, 5.48, 22.519], [8.809, 7.528, 17.122], [7.162, 2.886, 21.443], [0.114, 2.697, 19.237], [8.994, 0.684, 15.63], [8.915, 5.48, 22.521], [3.565, 5.243, 19.186], [7.3, 7.916, 19.295], [5.42, 0.218, 22.535], [1.921, 1.475, 20.955], [0.229, 3.758, 17.322], [8.918, 9.257, 21.129], [1.921, 0.218, 22.532], [7.384, 1.542, 15.088], [1.979, 1.206, 18.837], [3.7, 9.066, 17.595], [7.122, 5.386, 18.57], [5.484, 7.89, 17.48], [5.575, 1.149, 15.618], [3.488, 6.208, 15.438], [7.216, 0.109, 13.014], [0.872, 10.343, 12.321], [5.061, 2.486, 17.06], [7.012, 3.923, 16.689], [1.946, 5.042, 17.117], [3.58, 1.099, 11.918], [6.344, 0.469, 10.393], [3.476, 3.538, 13.711], [5.325, 10.283, 14.283], [1.684, 8.682, 14.54]]}, "structure_after_r2SCAN": {"cell_angstrom": [10.5, 10.5, 28.0], "elements": "Si O Si Si Si O O Si O O Si O O O O O Si O Si O O O O Si O Si Si O O O O Si O O O Si Si Si O O O Si Si Si Si O Si O O O O O O Si O O Si O O O O O O O O O Si O O Si O O Hf Hf O O O O Hf O Hf O O O O O O O Hf O O O O Hf Hf O O O Hf Hf O O Hf Hf O O O Hf O O O O O O O Hf Hf O Hf O O O O O O O O Hf O Hf O Hf Hf O O Hf O Hf O Hf O Hf Hf O O Mg Mg Ag O O Ag O Ag Ag Ag O Ag", "tags": "0001010000011000011101010110001101000011101101101010110000110100111010112122212111221112112122221221222122112211222122111122111212112112212211111111111111111", "positions_angstrom": [[4.517, 4.554, 6.029], [3.075, 4.313, 6.722], [4.161, 9.939, 6.046], [9.022, 7.863, 15.391], [8.043, 7.101, 6.112], [4.38, 0.657, 10.024], [4.951, 3.144, 5.372], [3.866, 0.668, 8.527], [1.1, 3.578, 8.389], [8.564, 9.489, 8.477], [5.426, 1.963, 6.389], [8.29, 10.307, 11.01], [0.457, 2.319, 12.082], [9.339, 2.092, 8.117], [1.422, 2.11, 6.282], [8.844, 5.83, 5.515], [1.598, 0.598, 6.862], [9.252, 6.683, 14.334], [1.029, 8.847, 11.282], [10.419, 0.944, 14.226], [9.036, 8.365, 6.174], [4.722, 5.059, 13.888], [6.899, 2.22, 6.955], [8.954, 5.053, 14.33], [2.257, 0.732, 8.341], [6.425, 6.958, 10.695], [8.718, 9.087, 10.05], [7.51, 6.721, 7.609], [4.508, 1.939, 7.743], [8.569, 0.456, 6.22], [2.514, 8.762, 10.578], [1.833, 6.121, 12.425], [5.689, 4.797, 7.136], [4.688, 5.144, 16.774], [2.621, 10.382, 5.826], [6.006, 6.187, 7.908], [9.541, 4.578, 6.23], [8.461, 1.982, 6.736], [5.197, 8.041, 10.815], [5.936, 5.997, 9.49], [7.795, 7.765, 10.4], [9.264, 9.726, 7.01], [6.084, 5.82, 13.543], [4.764, 8.575, 14.129], [1.624, 3.633, 6.836], [10.305, 8.775, 10.252], [0.978, 1.115, 13.029], [5.227, 0.574, 5.574], [7.817, 8.962, 15.304], [0.638, 4.596, 5.971], [5.88, 7.385, 14.012], [5.017, 7.252, 7.187], [2.463, 1.464, 13.591], [3.684, 7.932, 11.359], [9.304, 4.631, 7.864], [4.519, 5.859, 5.038], [5.155, 7.275, 5.561], [0.322, 10.137, 7.055], [6.545, 5.985, 11.986], [3.725, 8.56, 12.859], [6.736, 7.377, 5.177], [2.07, 5.914, 13.981], [4.384, 8.617, 5.139], [4.37, 9.854, 7.685], [1.14, 4.853, 11.693], [9.715, 3.68, 10.317], [10.421, 3.803, 11.778], [8.979, 3.137, 5.714], [3.19, 6.399, 11.527], [10.008, 3.449, 8.749], [7.305, 5.051, 14.352], [9.422, 4.35, 12.945], [3.672, 2.587, 21.261], [1.856, 6.117, 18.61], [8.915, 1.176, 20.776], [3.674, 1.215, 22.735], [1.925, 3.705, 20.959], [3.809, 8.144, 15.388], [0.173, 2.59, 21.256], [10.316, 8.858, 15.488], [7.091, 8.887, 17.474], [0.133, 7.536, 19.078], [5.421, 1.176, 20.775], [3.67, 6.474, 22.706], [1.93, 2.296, 17.128], [1.932, 7.512, 17.194], [5.466, 10.118, 16.986], [1.927, 8.962, 20.947], [5.322, 6.069, 18.552], [8.967, 9.958, 17.338], [7.173, 4.035, 22.78], [10.442, 5.039, 18.473], [3.669, 4.032, 22.781], [0.176, 7.845, 21.227], [5.421, 5.183, 22.345], [8.921, 3.702, 20.964], [0.926, 7.504, 12.217], [3.678, 9.271, 22.765], [8.925, -0.08, 22.353], [0.355, 8.905, 17.565], [5.42, 3.703, 20.969], [0.175, 4.035, 22.774], [7.175, 7.841, 21.231], [3.584, 3.582, 17.49], [0.172, 6.475, 22.699], [5.418, 6.43, 20.753], [3.694, 2.331, 19.135], [8.764, 6.177, 18.699], [5.43, 8.959, 20.95], [1.925, 6.434, 20.749], [3.755, -0.183, 18.856], [7.207, 2.272, 19.08], [7.17, 1.217, 22.737], [0.177, 9.272, 22.765], [0.174, 1.216, 22.726], [8.902, 1.038, 18.722], [3.677, 7.842, 21.229], [7.17, 6.475, 22.708], [5.468, 1.056, 18.628], [3.632, 7.523, 19.061], [9.593, 4.364, 15.647], [1.978, 10.023, 17.12], [8.917, 6.431, 20.75], [7.179, 9.272, 22.77], [9.398, 1.904, 16.877], [7.109, -0.192, 18.889], [0.257, -0.149, 18.98], [1.924, 5.183, 22.338], [8.828, 7.295, 16.937], [7.17, 2.589, 21.262], [0.132, 2.418, 19.07], [9.0, 0.459, 15.456], [8.922, 5.183, 22.34], [3.581, 4.964, 19.019], [7.327, 7.648, 19.114], [5.428, -0.079, 22.354], [1.928, 1.178, 20.774], [0.246, 3.499, 17.181], [8.925, 8.96, 20.948], [1.928, -0.079, 22.351], [7.382, 1.319, 14.969], [1.982, 0.935, 18.66], [3.709, 8.805, 17.443], [7.14, 5.126, 18.4], [5.498, 7.627, 17.322], [5.567, 0.916, 15.472], [3.516, 5.986, 15.286], [7.199, -0.139, 12.909], [0.982, 10.196, 12.191], [5.055, 2.224, 16.902], [7.051, 3.622, 16.527], [1.957, 4.784, 16.951], [3.707, 0.989, 11.937], [6.404, 0.418, 10.329], [3.533, 3.33, 13.588], [5.324, 10.062, 14.147], [1.697, 8.522, 14.386]]}, "run_times": ["melt and quench of 2 cells with the learned potential PET-MAD, 64 runs (157 atoms): 2,581 to 6,597 s each on 4 vCPUs (AMD EPYC, Intel Xeon).", "r²SCAN relaxation, 125 runs (157 atoms): 120 to 1,118 s each on 16 vCPUs (AMD EPYC, Intel Xeon).", "HSE06 single point, 4 runs (157 atoms): 373 to 488 s each on 16 vCPUs (AMD EPYC)."]}